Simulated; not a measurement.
{"formula": "Sr2Sc2Ge2O", "space_group": "I4/mmm", "property": "electric field gradients and quadrupole couplings", "method": {"name": "r²SCAN", "program": "dft", "known_error": "In our tests on 74 crystals, 83 quadrupole couplings of various elements lay typically 10% from the measured ones, and within 25% four times in five, though small ones can be far off."}, "notes": ["The gradients are for atoms at rest. Vzz is the tensor's principal value of largest size. A coupling is the size of eQVzz/h, for the isotope's tabulated quadrupole moment Q (Stone, IAEA, INDC(NDS)-0833, 2021)."], "caution": "Some of these results are doubtful; see the notes after them.", "values": {"sites": {"Sr": {"Vzz_1e21_V_per_m2": 1.91, "asymmetry": 0.0, "isotope": "87Sr", "quadrupole_coupling_size_MHz": 14.1, "highest_NQR_line_MHz": 2.35}, "Sc": {"Vzz_1e21_V_per_m2": -1.89, "asymmetry": 0.64, "Vzz_axis": "at right angles to c (towards a neighbouring O)", "isotope": "45Sc", "quadrupole_coupling_size_MHz": 10.0, "highest_NQR_line_MHz": 2.06}, "Ge": {"Vzz_1e21_V_per_m2": -0.16, "asymmetry": 0.0, "isotope": "73Ge", "quadrupole_coupling_size_MHz": 0.738, "highest_NQR_line_MHz": 0.123}, "O": {"Vzz_1e21_V_per_m2": -0.43, "asymmetry": 0.0, "isotope": "17O", "quadrupole_coupling_size_MHz": 0.267, "highest_NQR_line_MHz": 0.08}}}, "structure": {"cell": {"a": 4.396, "c": 16.364}, "sites": [["Sr", "4e", 0, 0, 0.1702], ["Sc", "4c", 0, 0.5, 0], ["Ge", "4e", 0, 0, 0.3827], ["O", "2a", 0, 0, 0]], "relaxed_in": "r²SCAN", "starting_structure": "a calculated one from the Alexandria database"}, "ground_state": {"method": "r²SCAN", "program": "dft", "energy_above_hull_meV_per_atom": 0, "magnetic_order": "none"}, "notes_on_the_results": {"notes": ["At Sr, Ge and O, a coarser mesh of k-points may change the gradient by up to a quarter, or by 0.04 × 10²¹ V/m² where it is small.", "The remaining notes are on the crystal's structure and ground state.", "The ground state's bands, in r²SCAN, touch or overlap only slightly, and that functional can close a real gap."]}, "run_times": {"this_property": ["r²SCAN single point with electric field gradients (7 atoms, 2,700 k-points): 10 s on 16 vCPUs (AMD EPYC).", "r²SCAN single point with electric field gradients (7 atoms, 1,125 k-points): 14 s on 4 vCPUs (AMD EPYC).", "Together these used 3.6 vCPU-minutes."]}}